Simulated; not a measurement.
{"material": "amorphous SiO₂/largely crystalline HfO₂ with an oxide layer of 50% Ge and 50% Ti", "family": "dipole layers between amorphous silica and largely crystalline hafnia", "design": {"dopant": "Ge", "codopant": "Ti", "share": 50}, "added_cations_1e14_per_cm2": {"Ge": 3.63, "Ti": 3.63}, "method": "Learned potentials made this structure. NEP89 quenched the two films, and PET-MAD relaxed them, and then, with every mass set to 25 u, melted the middle of the stack at 5000 K, held it at 3200 K for 4.5 ps, cooled it to 1400 K in 9 ps and then to 100 K, and relaxed it. r²SCAN at 500 eV (PAW, Γ point, dipole correction) then relaxed it for up to 12 steps, towards 0.12 eV/Å. Atoms tagged 0 stayed where the potentials put them, and those tagged 2 moved as one body. The undoped stacks' and crystalline oxides' values were calculated beforehand in the DFT code, with the same PAW files. A threshold shift is the vacuum step of a blank, which is the same stack with a layer of HfO₂, less this stack's.", "check_against_measurements": "This method missed its check: for six elements, differences between mean shifts were 0.32 V off, where 0.25 was allowed and predicting no change gives 0.44. That supports a large change's direction, and not its size. The other quantities are unchecked. No measured shift was compared for Ge. Measured with Ti alone, in other stacks: about +0.25 V for 1 nm of its oxide (Maeng et al., Applied Physics Letters 96, 082905, 2010).", "limits": "There is no silicon channel, gate metal or fixed charge, and the layer was put at the interface by hand. The potentials have no explicit long-range electrostatics. PET-MAD's energies favour large dipoles more than r²SCAN's do, so it probably exaggerates differences between layers. The slab's free faces can set its gap. The melt's height is fixed by an assumed volume for each oxide, which the added thickness mostly repeats.", "note": "This is one small glass. Its step scatters from glass to glass by 0.6 to 1.2 V, depending on the layer, so only the mean of many is a prediction. A state's shares are as the DFT code divides it among the atoms, and another division would give other shares.", "zero_of_the_shifts": "The blank only adds HfO₂ to HfO₂, which should shift nothing, yet its vacuum step lies 0.26 ± 0.05 V from that of the stack with no layer, for an unknown cause. So the zero of these shifts is unsure by about that much, and those from the blank were mostly more negative than the measured ones. This layer's mean shift is negative from the blank and positive from the stack with no layer, so the calculation doesn't show which way it moves a threshold.", "threshold_shift_of_all_cells_V": {"mean": -0.12, "standard_error": 0.07, "cells": 124, "mean_from_the_stack_with_no_layer": 0.134}, "left_out_of_the_mean_because": "the gap was under 0.2 eV", "r2SCAN": {"vacuum_step_hafnia_less_silica_eV": -1.72, "slab_gap_eV": 0.036, "highest_filled_state_shares": {"Si": 0.02, "O": 0.6, "Hf": 0.0, "Ti": 0.0, "Ge": 0.38}, "lowest_empty_state_shares": {"Si": 0.0, "O": 0.96, "Hf": 0.03, "Ti": 0.01, "Ge": 0.0}, "threshold_shift_V": 0.758, "largest_force_left_eV_per_angstrom": 0.106, "dopants": {"Ge": {"effective_coordination_number": 3.68, "oxygen_bond_angstrom": 1.78, "share_of_its_oxygens_on_Si": 0.2, "share_of_its_oxygens_on_Hf": 0.33}, "Ti": {"effective_coordination_number": 4.29, "oxygen_bond_angstrom": 1.859, "share_of_its_oxygens_on_Si": 0.24, "share_of_its_oxygens_on_Hf": 0.35}}, "Si_O_Si_bridges": 44, "oxygens_on_one_Si": 8, "O_O_bonds": 0}, "structure_from_the_learned_potentials": {"cell_angstrom": [10.5, 10.5, 29.0], "elements": "Si O Si O O Si Si O Si O O O O Si O Si O O O O Si O Si O O Si Si Si O O O O Si O O Si O O O Si O O O Si O Si O O O O O O O Si Si O O O O O O O Si Si Si O Si O O Si O O Hf Hf Hf Hf Hf O O O Hf Hf O Hf Hf O O O O O O Hf O O O O O O Hf Hf O Hf O O O O O O Hf O O O Hf O Hf O Hf Hf O O O O O Hf O Hf O O O O O Hf Hf O Hf Hf O O O O O O O O Ti Ge Ti Ti O O O O O Ge O Ge Ti O O O Ge O O O O O O O", "tags": "111100101001000000000101111000010101001010100010101100110001111111110011222122222111221121121212111112121112121222121121221212121221122121112122111111111111111111111111", "positions_angstrom": [[7.208, 4.748, 9.108], [4.917, 2.474, 11.682], [1.998, 1.776, 13.49], [0.208, 5.487, 14.32], [0.617, 8.298, 5.691], [5.634, 7.336, 8.372], [5.148, 4.028, 11.211], [6.863, 6.361, 8.822], [10.449, 10.256, 13.533], [8.092, 10.269, 7.768], [0.619, 5.64, 5.827], [4.944, 8.161, 9.577], [3.835, 1.949, 5.201], [0.667, 4.243, 6.657], [4.625, 6.351, 7.546], [8.202, 0.136, 6.173], [4.425, 3.103, 7.443], [7.179, 9.641, 5.361], [0.771, 4.534, 8.256], [8.822, 2.155, 8.402], [4.677, 1.736, 8.281], [5.905, 4.035, 9.758], [8.435, 2.931, 7.035], [2.505, 9.459, 9.672], [8.391, 4.358, 13.003], [2.83, 6.138, 11.352], [3.898, 1.32, 11.15], [1.352, 7.004, 6.287], [7.817, 1.752, 6.05], [5.42, 7.312, 5.2], [9.778, 3.491, 6.335], [1.36, 8.532, 16.055], [3.579, 0.453, 5.844], [9.284, 2.324, 11.472], [2.006, 3.444, 6.224], [3.796, 8.89, 10.485], [9.753, 10.49, 5.693], [1.272, 7.04, 7.921], [3.373, 7.663, 11.447], [5.799, 8.831, 5.766], [4.384, 10.244, 11.216], [2.869, 7.014, 5.739], [2.521, 1.51, 11.962], [7.788, 0.97, 8.816], [6.238, 1.427, 8.605], [0.658, 9.84, 6.189], [8.336, 4.454, 10.277], [2.009, 0.063, 5.634], [9.654, 6.339, 9.259], [0.725, 9.852, 7.798], [8.123, 0.407, 10.26], [9.554, 10.208, 12.193], [3.978, 0.544, 7.422], [3.627, 3.347, 6.047], [1.079, 4.731, 13.213], [0.072, 8.576, 10.057], [5.976, 8.555, 7.359], [4.214, 4.76, 5.448], [7.401, 4.099, 7.558], [2.253, 5.76, 12.794], [6.252, 3.194, 14.811], [3.75, 1.754, 9.596], [9.126, 3.923, 11.641], [0.7, 5.988, 8.996], [9.517, 0.809, 11.02], [5.871, 6.056, 14.61], [0.934, 9.754, 9.4], [1.866, 3.382, 13.754], [4.566, 9.791, 5.283], [4.319, 6.324, 5.943], [0.336, 0.63, 10.066], [1.661, 6.081, 10.252], [6.804, 4.381, 22.268], [9.392, 2.628, 23.367], [4.142, 9.63, 23.36], [2.156, 4.328, 18.177], [9.394, 9.627, 23.364], [8.245, 0.881, 23.792], [5.395, 6.128, 21.784], [2.674, 6.13, 21.98], [1.558, 4.381, 22.271], [5.268, 6.351, 19.574], [1.247, 4.434, 19.976], [10.208, 2.488, 19.742], [9.391, 6.126, 23.366], [5.436, 4.383, 23.743], [1.265, 7.774, 20.151], [1.336, 0.892, 20.224], [0.185, 7.882, 23.733], [9.509, 9.544, 17.812], [6.311, 0.649, 15.685], [1.558, 7.881, 22.263], [3.97, 0.868, 20.233], [8.244, 4.381, 23.795], [0.524, 0.656, 16.4], [0.185, 4.376, 23.741], [6.237, 4.293, 19.883], [9.365, 0.754, 19.901], [8.097, 7.885, 17.97], [2.695, 0.941, 18.679], [1.187, 2.362, 18.267], [6.807, 7.875, 22.265], [3.557, 5.665, 18.837], [2.671, 2.632, 21.983], [6.669, 6.253, 18.157], [6.737, 9.431, 18.112], [3.638, 2.921, 18.475], [0.147, 2.623, 21.785], [5.371, 2.362, 19.459], [7.926, 6.126, 21.973], [9.231, 7.925, 19.682], [5.392, 2.638, 21.784], [6.808, 0.88, 22.265], [2.671, 9.631, 21.972], [2.639, 7.8, 17.767], [5.434, 0.882, 23.732], [0.043, 9.64, 19.637], [5.447, 9.754, 19.699], [8.245, 7.873, 23.792], [6.08, 8.274, 16.019], [7.92, 2.632, 21.978], [2.995, 7.884, 23.79], [8.74, 2.06, 15.633], [4.142, 2.632, 23.37], [6.602, 0.924, 20.165], [1.556, 0.88, 22.266], [1.149, 6.278, 17.874], [2.994, 0.879, 23.791], [9.178, 2.806, 17.992], [0.144, 9.632, 21.779], [5.435, 7.881, 23.736], [9.992, 5.733, 16.129], [7.826, 4.43, 18.313], [2.994, 4.384, 23.8], [4.143, 6.131, 23.369], [10.457, 6.205, 19.691], [5.394, 9.626, 21.777], [3.636, 6.715, 16.387], [9.093, 4.327, 19.975], [4.205, 8.184, 19.063], [0.15, 6.126, 21.786], [8.265, 4.789, 16.1], [0.185, 0.875, 23.739], [7.918, 9.628, 21.983], [2.68, 9.469, 14.804], [9.05, 7.677, 10.31], [10.296, 2.313, 16.584], [6.85, 4.664, 14.0], [6.476, 7.937, 20.222], [0.74, 4.042, 16.555], [0.442, 1.314, 13.624], [3.666, 9.45, 16.514], [9.262, 7.673, 16.27], [4.846, 7.279, 15.261], [1.773, 9.639, 18.444], [10.288, 9.389, 16.235], [5.525, 9.913, 16.681], [0.161, 4.443, 11.87], [9.174, 5.965, 18.125], [3.866, 4.973, 10.912], [7.037, 2.201, 16.006], [2.909, 0.838, 14.47], [9.484, 9.77, 14.726], [3.941, 8.342, 14.148], [6.561, 2.814, 17.656], [5.956, 4.692, 12.403], [4.802, 0.55, 18.089], [1.308, 9.375, 13.529]]}, "structure_after_r2SCAN": {"cell_angstrom": [10.5, 10.5, 29.0], "elements": "Si O Si O O Si Si O Si O O O O Si O Si O O O O Si O Si O O Si Si Si O O O O Si O O Si O O O Si O O O Si O Si O O O O O O O Si Si O O O O O O O Si Si Si O Si O O Si O O Hf Hf Hf Hf Hf O O O Hf Hf O Hf Hf O O O O O O Hf O O O O O O Hf Hf O Hf O O O O O O Hf O O O Hf O Hf O Hf Hf O O O O O Hf O Hf O O O O O Hf Hf O Hf Hf O O O O O O O O Ti Ge Ti Ti O O O O O Ge O Ge Ti O O O Ge O O O O O O O", "tags": "111100101001000000000101111000010101001010100010101100110001111111110011222122222111221121121212111112121112121222121121221212121221122121112122111111111111111111111111", "positions_angstrom": [[7.182, 4.746, 9.093], [4.897, 2.463, 11.662], [2.022, 1.876, 13.513], [0.237, 5.501, 14.478], [0.617, 8.298, 5.691], [5.634, 7.336, 8.372], [4.993, 4.018, 11.152], [6.863, 6.361, 8.822], [10.509, 10.359, 13.658], [8.092, 10.269, 7.768], [0.619, 5.64, 5.827], [4.945, 8.159, 9.58], [3.835, 1.949, 5.201], [0.667, 4.243, 6.657], [4.625, 6.351, 7.546], [8.202, 0.136, 6.173], [4.425, 3.103, 7.443], [7.179, 9.641, 5.361], [0.771, 4.534, 8.256], [8.822, 2.155, 8.402], [4.677, 1.736, 8.281], [5.861, 4.088, 9.777], [8.435, 2.931, 7.035], [2.474, 9.416, 9.69], [8.226, 4.404, 12.918], [2.736, 6.135, 11.333], [3.871, 1.303, 11.145], [1.352, 7.004, 6.287], [7.817, 1.752, 6.05], [5.42, 7.312, 5.2], [9.778, 3.491, 6.335], [1.624, 8.695, 16.224], [3.579, 0.453, 5.844], [9.302, 2.342, 11.511], [2.006, 3.444, 6.224], [3.784, 8.867, 10.483], [9.753, 10.49, 5.693], [1.272, 7.04, 7.921], [3.38, 7.618, 11.43], [5.799, 8.831, 5.766], [4.35, 10.229, 11.216], [2.869, 7.014, 5.739], [2.513, 1.518, 11.997], [7.788, 0.97, 8.816], [6.238, 1.427, 8.605], [0.658, 9.84, 6.189], [8.325, 4.439, 10.248], [2.009, 0.063, 5.634], [9.598, 6.35, 9.179], [0.725, 9.852, 7.798], [8.151, 0.418, 10.275], [9.614, 10.282, 12.311], [3.978, 0.544, 7.422], [3.627, 3.347, 6.047], [1.038, 4.804, 13.27], [0.015, 8.593, 10.038], [5.976, 8.555, 7.359], [4.214, 4.76, 5.448], [7.401, 4.099, 7.558], [2.176, 5.851, 12.807], [6.412, 3.622, 15.117], [3.733, 1.744, 9.594], [9.085, 3.935, 11.628], [0.662, 5.992, 8.969], [9.53, 0.818, 11.065], [6.132, 6.45, 14.404], [0.919, 9.76, 9.394], [1.895, 3.481, 13.736], [4.566, 9.791, 5.283], [4.319, 6.324, 5.943], [0.34, 0.623, 10.103], [1.515, 6.131, 10.296], [7.241, 4.454, 22.45], [9.829, 2.701, 23.548], [4.578, 9.704, 23.541], [2.584, 4.414, 18.31], [9.831, 9.701, 23.546], [8.682, 0.955, 23.974], [5.832, 6.202, 21.965], [3.11, 6.203, 22.161], [1.995, 4.454, 22.452], [5.655, 6.428, 19.738], [1.703, 4.494, 20.119], [10.725, 2.672, 19.904], [9.828, 6.2, 23.548], [5.872, 4.457, 23.925], [1.729, 7.858, 20.325], [1.813, 0.972, 20.358], [0.622, 7.956, 23.914], [9.868, 9.601, 18.102], [6.533, 1.026, 15.895], [1.995, 7.954, 22.445], [4.29, 0.84, 20.316], [8.68, 4.454, 23.976], [0.662, 0.756, 16.581], [0.621, 4.45, 23.922], [6.658, 4.408, 20.113], [9.94, 0.866, 20.177], [8.463, 7.986, 18.401], [3.104, 0.992, 18.672], [1.619, 2.435, 18.364], [7.244, 7.949, 22.446], [3.982, 5.791, 18.869], [3.108, 2.706, 22.164], [7.046, 6.338, 18.342], [7.012, 9.447, 18.154], [4.036, 3.026, 18.729], [0.583, 2.696, 21.966], [5.782, 2.504, 19.646], [8.362, 6.2, 22.154], [9.692, 8.024, 20.033], [5.829, 2.712, 21.965], [7.245, 0.954, 22.446], [3.108, 9.705, 22.153], [3.04, 7.895, 17.893], [5.871, 0.956, 23.913], [0.522, 9.658, 19.841], [5.863, 9.794, 19.851], [8.682, 7.947, 23.974], [6.302, 8.711, 15.748], [8.357, 2.706, 22.16], [3.431, 7.958, 23.972], [8.984, 2.316, 15.772], [4.578, 2.706, 23.551], [6.983, 0.992, 20.327], [1.992, 0.954, 22.447], [1.548, 6.393, 18.03], [3.431, 0.952, 23.972], [9.532, 2.789, 18.258], [0.58, 9.705, 21.961], [5.872, 7.954, 23.917], [10.36, 5.855, 16.37], [8.253, 4.549, 18.581], [3.431, 4.457, 23.982], [4.58, 6.204, 23.55], [10.914, 6.297, 19.9], [5.831, 9.7, 21.958], [4.051, 7.023, 16.424], [9.593, 4.425, 20.175], [4.601, 8.268, 19.225], [0.587, 6.199, 21.968], [8.731, 4.796, 16.552], [0.622, 0.949, 23.92], [8.354, 9.701, 22.164], [2.789, 9.692, 14.924], [8.978, 7.72, 10.159], [10.547, 2.441, 16.751], [6.707, 4.836, 13.822], [6.968, 8.03, 20.322], [1.083, 4.175, 16.771], [0.474, 1.421, 13.728], [3.939, 9.828, 16.671], [9.533, 7.788, 16.537], [5.091, 7.609, 15.145], [2.165, 9.697, 18.602], [10.486, 9.451, 16.414], [5.84, 10.13, 16.755], [0.068, 4.518, 11.976], [9.554, 6.149, 18.419], [3.661, 4.887, 10.844], [7.295, 2.567, 16.176], [2.956, 1.048, 14.565], [9.633, 9.863, 14.922], [4.022, 8.618, 14.163], [6.912, 3.025, 17.889], [5.633, 4.76, 12.415], [5.238, 0.75, 18.336], [1.407, 9.526, 13.678]]}, "run_times": ["melt and quench of 2 cells with the learned potential PET-MAD, 64 runs (168 atoms): 2,103 to 5,665 s each on 4 vCPUs (AMD EPYC, Intel Xeon).", "r²SCAN relaxation, 126 runs (168 atoms): 106 to 608 s each on 16 vCPUs (AMD EPYC, Intel Xeon).", "HSE06 single point, 4 runs (168 atoms): 455 to 755 s each on 16 vCPUs (AMD EPYC)."]}